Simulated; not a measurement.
{"formula": "Sc6RhSb2", "space_group": "P-62m", "property": "magnetic ground state among collinear orders", "method": {"name": "r²SCAN", "program": "dft", "known_error": "On metals with no moment on V to Ni or in an f shell in our tests, it told rightly whether a magnet has a net moment or is an antiferromagnet in 4 of 7, gave moments to 7 of 18 that have no magnetic order, and made weak magnets' moments several times too large. Its competing phases and elements may have used any of our builds. Put on one zero, their energies agreed within 0.13 meV per atom in nine of ten, but about one magnetic run in fifty ended in another state."}, "notes": ["The moments are spins alone, and a site's is that within a sphere whose radius is about 0.4 of its atom's shortest bond.", "A label such as Sc1 counts that element's sites, in the structure's order.", "The values with spin–orbit coupling rest on a further run, with no atom moved and the spins started along c. All the others leave it out.", "The polarisation is averaged over about 0.1 eV."], "caution": "Some of these results are doubtful; see the notes after them.", "structure": {"cell": {"a": 7.707, "c": 3.911}, "sites": [["Sc", "3f", 0.3971, 0, 0], ["Sc", "3g", 0.7603, 0, 0.5], ["Rh", "1a", 0, 0, 0], ["Sb", "2d", "1/3", "2/3", 0.5]], "relaxed_in": "r²SCAN", "starting_structure": "a calculated one from the Alexandria database"}, "values": {"magnetic_order": "ferromagnetic", "kind_of_order_is_decided_in_this_method": true, "net_moment_μB_per_formula_unit": 3.4, "magnetisation_T": 0.2, "site_moments_μB": {"Sc1": 0.37, "Sc2": 0.23, "Rh": 0.15}, "spin_polarisation_at_fermi_level_percent": 14, "with_spin_orbit": {"sizes_of_spin_moments_μB": {"Sc": {"from": 0.23, "to": 0.37}, "Rh": 0.15}, "net_spin_moment_μB_per_formula_unit": 3.36}, "without_it_on_the_same_k_points": {"sizes_of_spin_moments_μB": {"Sc": {"from": 0.23, "to": 0.37}, "Rh": 0.16}, "net_spin_moment_μB_per_formula_unit": 3.36}, "list_of_orders": [{"order": "parallel spins", "energy_meV_per_magnetic_atom": 0}, {"order": "no moments", "energy_meV_per_magnetic_atom": 24}]}, "ground_state": {"method": "r²SCAN", "program": "dft", "energy_above_hull_meV_per_atom": 13}, "notes_on_the_results": {"notes": ["By their coarse meshes of k-points, the list's energies can be several meV off.", "DFT often gives a metal weak moments that the real one lacks, so this one's may not be real.", "This is the lowest state found from seven collinear starts. The list's distances and energies, per Sc, are from rougher runs with fewer k-points, on the structure relaxed from parallel spins. With the two compared states relaxed and with the full k-points, the best other state lies 22 meV per Sc higher."]}}